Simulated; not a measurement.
{"formula": "Ba8Pt4Ag", "space_group": "Cm", "property": "electric field gradients and quadrupole couplings", "method": {"name": "r²SCAN", "program": "dft", "known_error": "These runs use's own PAW data, which differ from the ground state's."}, "notes": ["The gradients are for atoms at rest. Vzz is the tensor's principal value of largest size. A coupling is the size of eQVzz/h, for the isotope's tabulated quadrupole moment Q (Stone, IAEA, INDC(NDS)-0833, 2021). A site's number counts its element's sites in the structure's order.", "Spin–orbit coupling is left out, which can move the gradients at and beside Pt. In our tests it moved some heavy elements' by next to nothing, and Bi's in Bi₂Se₃ by over half."], "caution": "Some of these results are doubtful; see the notes after them.", "structure": {"cell": {"a": 22.243, "b": 4.637, "c": 15.921, "beta": 135.38}, "sites": [["Ba", "2a", 0, 0, 0], ["Ba", "2a", 0.0166, 0, 0.2805], ["Ba", "2a", 0.0369, 0, 0.6944], ["Ba", "2a", 0.308, 0, 0.9572], ["Ba", "2a", 0.3988, 0, 0.373], ["Ba", "2a", 0.6682, 0, 0.6241], ["Ba", "2a", 0.6909, 0, 0.041], ["Ba", "2a", 0.7101, 0, 0.3255], ["Pt", "2a", 0.0335, 0, 0.4934], ["Pt", "2a", 0.1978, 0, 0.1773], ["Pt", "2a", 0.5084, 0, 0.1414], ["Pt", "2a", 0.676, 0, 0.8295], ["Ag", "2a", 0.3657, 0, 0.5592]], "relaxed_in": "r²SCAN", "starting_structure": "a calculated one from the Alexandria database"}, "values": {"sites": {"Ba1": {"Vzz_1e21_V_per_m2": 2.56, "asymmetry": 0.33, "isotope": "137Ba", "quadrupole_coupling_size_MHz": 14.6, "highest_NQR_line_MHz": 7.43}, "Ba2": {"Vzz_1e21_V_per_m2": 7.37, "asymmetry": 0.44, "isotope": "137Ba", "quadrupole_coupling_size_MHz": 42.0, "highest_NQR_line_MHz": 21.7}, "Ba3": {"Vzz_1e21_V_per_m2": 5.06, "asymmetry": 0.2, "isotope": "137Ba", "quadrupole_coupling_size_MHz": 28.9, "highest_NQR_line_MHz": 14.5}, "Ba4": {"Vzz_1e21_V_per_m2": 6.71, "asymmetry": 0.55, "isotope": "137Ba", "quadrupole_coupling_size_MHz": 38.3, "highest_NQR_line_MHz": 20.1}, "Ba5": {"Vzz_1e21_V_per_m2": -3.98, "asymmetry": 0.52, "isotope": "137Ba", "quadrupole_coupling_size_MHz": 22.7, "highest_NQR_line_MHz": 11.9}, "Ba6": {"Vzz_1e21_V_per_m2": 1.89, "asymmetry": 0.93, "isotope": "137Ba", "quadrupole_coupling_size_MHz": 10.8, "highest_NQR_line_MHz": 6.11}, "Ba7": {"Vzz_1e21_V_per_m2": 7.51, "asymmetry": 0.62, "isotope": "137Ba", "quadrupole_coupling_size_MHz": 42.9, "highest_NQR_line_MHz": 22.8}, "Ba8": {"Vzz_1e21_V_per_m2": 5.96, "asymmetry": 0.1, "isotope": "137Ba", "quadrupole_coupling_size_MHz": 34.0, "highest_NQR_line_MHz": 17.0}, "Pt1": {"Vzz_1e21_V_per_m2": -7.17, "asymmetry": 0.7, "Vzz_axis": "at 48° to its shortest bond (to Ba)"}, "Pt2": {"Vzz_1e21_V_per_m2": -4.4, "asymmetry": 0.66, "Vzz_axis": "along c"}, "Pt3": {"Vzz_1e21_V_per_m2": -7.18, "asymmetry": 0.74, "Vzz_axis": "at 52° to its shortest bond (to Ba)"}, "Pt4": {"Vzz_1e21_V_per_m2": 5.19, "asymmetry": 0.88, "Vzz_axis": "along b"}, "Ag": {"Vzz_1e21_V_per_m2": -2.01, "asymmetry": 0.42}}}, "ground_state": {"method": "r²SCAN", "program": "dft", "energy_above_hull_meV_per_atom": 77, "magnetic_order": "none"}, "notes_on_the_results": {"notes": ["By Löwdin's projections in the DFT code, Pt1's d orbitals hold 9.21 electrons, and dxy + dx²−y² − (dxz + dyz)/2 − dz² is −0.01, with z along the axis of Vzz; Pt3's d orbitals hold 9.20 electrons, and dxy + dx²−y² − (dxz + dyz)/2 − dz² is 0.00, with z along the axis of Vzz; Pt4's d orbitals hold 9.21 electrons, and dxy + dx²−y² − (dxz + dyz)/2 − dz² is 0.00, with z along the axis of Vzz. These counts move charge from anions to cations, so they compare only between sites with like neighbours, and to about 0.03 electron. A positive imbalance makes Vzz more positive, but uneven p orbitals, which aren't counted, often outweigh it.", "The gradient at Pt1, Pt2, Pt3 and Pt4 is what is left of large parts that cancel.", "At Ba1, Ba2, Ba3, Ba4, Ba5, Ba6, Ba7, Ba8 and Ag, a coarser mesh of k-points may change the gradient by up to a quarter, or by 0.04 × 10²¹ V/m² where it is small.", "We haven't compared a gradient at Pt1, Pt2, Pt3 and Pt4 with measurement, so the known error doesn't cover it.", "Where the asymmetry is near 1, Vzz's sign and axis say little.", "The remaining notes are on the crystal's structure and ground state.", "The crystal's relaxation moved far from the starting structure."]}, "run_times": {"this_property": ["r²SCAN single point with electric field gradients (13 atoms, 320 k-points): 88 s on 16 vCPUs (Intel Xeon).", "r²SCAN single point with electric field gradients on a coarser k-mesh as a check (13 atoms, 180 k-points): 5.0 min on 4 vCPUs (Intel Xeon).", "r²SCAN single point (13 atoms, 180 k-points): 47 s on 16 vCPUs (AMD EPYC).", "Together these used 56 vCPU-minutes."]}}